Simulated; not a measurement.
{"formula": "AgRh5S8", "space_group": "F-43m", "property": "Bader charges", "method": {"name": "r²SCAN, with Bader's analysis of the density", "program": "our DFT code", "known_error": "In our tests on over 100 crystals, our DFT code's and VASP's mean charges of an element differed by 0.01 e in the median, and by about 0.3 e at most, in perchlorates, where our DFT code's match a calculation with all the electrons."}, "notes": ["Sites are numbered by element in the order of the structure's list, and are given only where an element's atoms differ by 0.05 e or more.", "A Bader charge is not an oxidation state: in a salt it's usually smaller, and in an alloy it also counts how the atoms share the space.", "Our own script averages the atoms' charges, and gives any maximum of the density on a bond between two like atoms of a non-metal or metalloid to those atoms.", "Electrons between the atoms, as in an electride, count as an atom's unless the density has a maximum there.", "The remaining notes are on the crystal's structure and ground state.", "r²SCAN can give a metal moments that are too large, or that the real one lacks, and can choose the wrong order."], "caution": "The crystal's structure or ground state is in some doubt; see the notes after the results.", "values": {"mean_charges_e": {"Ag": 0.45, "Rh": 0.59, "S": -0.42}, "charges_of_unlike_sites_e": {"Rh1": 0.5, "Rh2": 0.61, "S1": -0.45, "S2": -0.39}, "mean_basin_volumes_Å3": {"Ag": 20.3, "Rh": 15.1, "S": 19.0}}, "structure": {"cell": {"a": 9.978}, "sites": [["Ag", "4a", 0, 0, 0], ["Rh", "4c", 0.25, 0.25, 0.25], ["Rh", "16e", 0.626, 0.626, 0.626], ["S", "16e", 0.385, 0.385, 0.385], ["S", "16e", 0.8595, 0.8595, 0.8595]], "relaxed_in": "r²SCAN", "starting_structure": "a calculated one from the Alexandria database"}, "ground_state": {"method": "r²SCAN", "program": "our DFT code", "energy_above_hull_meV_per_atom": 67, "magnetic_order": "ferromagnetic"}, "notes_on_the_results": {"notes": ["The remaining notes are on the crystal's structure and ground state.", "The Rh ions lie on a symmetry axis and, by a rough count from the net moment, may have their d level partly filled. Uniform strains that split it led to no clearly lower state, but no run started from a Jahn–Teller distortion that alternates from ion to ion. So r²SCAN could have missed a gap that needs such a distortion, or an order of the orbitals or charges.", "The ground state leaves out spin–orbit coupling, which is strong on Rh, and can change or remove the moments, and with them the order and any gap."]}, "run_times": {"this_property": ["Our DFT code, r²SCAN single point with Bader charges (14 atoms, 432 k-points, spin-polarised): 23 s on 16 vCPUs (AMD EPYC)."]}}